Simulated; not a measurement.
{"formula": "LaAu3Te3", "space_group": "R-3", "property": "orbital make-up of the electronic states", "method": {"name": "r²SCAN+rVV10, with Löwdin's projections of the states", "program": "our DFT code", "known_error": "In our tests on 61 crystals, our DFT code and VASP agreed within 0.05 eV on a centre and 1 point on a share nine times in ten, but another choice of orbitals often changes a share by 10 to 60% of itself, and typically moves a centre by 0.1 eV, or by 0.3 for an early metal's d and 0.7 for a metal's p."}, "notes": ["Our DFT code projects the states on free atoms' orbitals, made orthogonal by Löwdin's method, and our own script averages over energy, so counts and shares are approximate.", "A shell's centre is the mean energy of the middle 80% of its filled states, over all its element's atoms, and its marks are the means around their 10% and 90% points. Its count includes its share of the bonds, so a formally empty shell has one too.", "Energies are from the Fermi level, and states are counted down to −12 eV, or −17 for La 5d, Te 5s and Te 5p. A shell may have gaps between its marks, so its centre is a mean and needn't be a level. Weight in a distant band can pull a mark far out, and the centre too.", "Densities of states are of both spins, and are converged to about 5%, except beside narrow peaks and in dips. Those at the Fermi level are averaged over about 0.1 eV, so beside a steep edge they take in its tail.", "The rest of the states lies in shells that aren't named, such as most elements' outer s, or in no orbital, as between the atoms. Most metals' empty p shells aren't projected on, so their neighbours' counts and shares take in part of that weight.", "The d shell of La is wide enough to take in part of the neighbours' states, so its weight in the filled states and at the Fermi level can be too high.", "The f shell of La is empty in the free atom, so its count is mixed in from other states, and its weight in the filled states and at the Fermi level depends much on the projection.", "These states are calculated without spin–orbit coupling, which would split Au 5d and Te 5p."], "structure": {"cell": {"a": 8.002, "c": 21.762}, "sites": [["La", "6c", 0, 0, 0.1666], ["Au", "18f", 0.0026, 0.3655, 0.6023], ["Te", "18f", 0.0011, 0.3103, 0.4163]], "relaxed_in": "r²SCAN+rVV10", "starting_structure": "a calculated one from the Alexandria database"}, "values": {"filled_shells": {"La 5d": {"electrons_per_atom": 2.0, "centre_eV": -3.33, "lower_mark_eV": null, "upper_mark_eV": -1.1}, "La 4f": {"electrons_per_atom": 0.2, "centre_eV": -1.94, "lower_mark_eV": -5.1, "upper_mark_eV": -0.6}, "Au 5d": {"electrons_per_atom": 9.7, "centre_eV": -4.48, "lower_mark_eV": -5.7, "upper_mark_eV": -2.7}, "Te 5s": {"electrons_per_atom": 1.8, "centre_eV": -11.93, "lower_mark_eV": -12.4, "upper_mark_eV": -7.3}, "Te 5p": {"electrons_per_atom": 4.5, "centre_eV": -3.4, "lower_mark_eV": -6.1, "upper_mark_eV": -1.0}}, "states_at_the_fermi_level_per_eV_per_atom": 0.023, "mean_states_per_eV_per_atom_in_ranges_from_the_fermi_level": {"−1.5 to 0 eV": 0.46, "−0.3 to 0 eV": 0.041, "0 to 0.3 eV": 0.019, "0 to 1.5 eV": 0.27}, "shares_at_the_fermi_level_percent": {"Te 5p": 52, "Au 5d": 20, "La 4f": 6, "La 5d": 4, "Te 5s": 4, "the rest": 14}, "states_at_the_fermi_level_per_eV_per_atom_of_its_element": {"La 5d": 0.007, "La 4f": 0.01, "Au 5d": 0.011, "Te 5s": 0.002, "Te 5p": 0.028}}, "ground_state": {"method": "r²SCAN+rVV10", "program": "our DFT code", "energy_above_hull_meV_per_atom": 146, "magnetic_order": "none"}, "notes_on_the_results": {"notes": ["Part of La 5d lies far down, among the s bands, which pull its lower mark down to −9.1 eV, so that isn't given as a value.", "Within 1.5 eV of the Fermi level the density of states, per eV and atom and averaged over about 0.1 eV, is highest (0.84) at −0.90 eV. It stays above half of that from −2.83 to −0.63 eV, which reaches beyond those 1.5 eV. Within 1.5 eV of the Fermi level it is lowest (0.015) at +0.05 eV."]}, "run_times": {"this_property": ["Our DFT code, r²SCAN+rVV10 single point with density of states (14 atoms, 6×6×6 k-mesh, 10×10×10 k-mesh for the density of states): 70 s on 16 vCPUs (AMD EPYC)."]}}